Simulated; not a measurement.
{"formula": "Ba5Yb8Zn4O21", "space_group": "I4/m", "property": "orbital make-up of the electronic states", "method": {"name": "r²SCAN, with Löwdin's projections of the states", "program": "our DFT code", "known_error": "In our tests on 61 crystals, our DFT code and VASP agreed within 0.05 eV on a centre and 1 point on a share nine times in ten, but another choice of orbitals often changes a share by 10 to 60% of itself, and typically moves a centre by 0.1 eV, or by 0.3 for an early metal's d and 0.7 for a metal's p."}, "notes": ["Our DFT code projects the states on free atoms' orbitals, made orthogonal by Löwdin's method, and our own script averages over energy, so counts and shares are approximate.", "A shell's centre is the mean energy of the middle 80% of its filled states, over all its element's atoms, and its marks are the means around their 10% and 90% points. Its count includes its share of the bonds, so a formally empty shell has one too.", "What a shell has below the lowest energy that is counted, as in the 2s bands of N, O and F, is left out, so its count can be short.", "In our tests against measurement (in arXiv:1505.05245 and arXiv:2007.11150), r²SCAN put the d states of Zn and Cd 1.6 to 3.2 eV too high.", "Energies are from the valence-band top, and states are counted down to −12 eV, or −17 for Ba 5p and Zn 3d. A shell may have gaps between its marks, so its centre is a mean and needn't be a level. Weight in a distant band can pull a mark far out, and the centre too.", "The shares of the highest filled and the lowest empty state are means over any states that are degenerate with them. Those within 0.3 eV can differ, since a flatter band nearby can outweigh that state.", "The rest of the states lies in shells that aren't named, such as most elements' outer s, or in no orbital, as between the atoms. Most metals' empty p shells aren't projected on, so their neighbours' counts and shares take in part of that weight.", "The empty d shell of Ba is projected on for the shares, and not for the counts.", "The d shells of Ba and Yb are wide enough to take in part of the neighbours' states, so their weight in the filled states can be too high.", "These states are calculated without spin–orbit coupling, which would split Ba 5p and Yb 4f.", "The remaining notes are on the crystal's structure and ground state.", "r²SCAN binds trivalent Yb too weakly, by about 0.6 eV for each Yb atom beyond its usual error, and divalent YbCl₂ by 0.4, in our tests against measurement. It also puts Yb's filled 4f levels too high, which narrows the gap of a compound of divalent Yb or closes it.", "Beside the open 4f shell of trivalent Ce, Eu or Yb, the gap in r²SCAN usually opens at the 4f levels, and was 4 to 8 times too narrow in our tests on five oxides.", "r²SCAN can choose the wrong magnetic order, or give one to a crystal that really has none."], "caution": "The crystal's structure or ground state is in some doubt; see the notes after the results.", "structure": {"cell": {"a": 13.624, "c": 5.646}, "sites": [["Ba", "2a", 0, 0, 0], ["Ba", "8h", 0.1403, 0.4644, 0], ["Yb", "8h", 0.1678, 0.7513, 0], ["Yb", "8h", 0.3584, 0.5883, 0], ["Zn", "8h", 0.0411, 0.2497, 0], ["O", "2b", 0, 0, 0.5], ["O", "8h", 0.0383, 0.6294, 0], ["O", "16i", 0.0481, 0.8223, 0.2502], ["O", "16i", 0.1481, 0.2572, 0.2486]], "relaxed_in": "r²SCAN", "starting_structure": "a measured one from the Crystallography Open Database"}, "values": {"filled_shells": {"Ba 5p": {"electrons_per_atom": 5.8, "centre_eV": -11.25, "lower_mark_eV": -11.5, "upper_mark_eV": -10.1}, "Yb 5d": {"electrons_per_atom": 1.3, "centre_eV": -3.13, "lower_mark_eV": -6.1, "upper_mark_eV": -1.4}, "Yb 4f": {"electrons_per_atom": 13.1, "centre_eV": -1.51, "lower_mark_eV": -2.6, "upper_mark_eV": -0.5}, "Zn 3d": {"electrons_per_atom": 9.9, "centre_eV": -5.14, "lower_mark_eV": -5.5, "upper_mark_eV": -2.7}, "O 2p": {"electrons_per_atom": 5.1, "centre_eV": -2.22, "lower_mark_eV": -4.5, "upper_mark_eV": -0.7}}, "shares_within_0.3_eV_of_the_valence_band_top_percent": {"Yb 4f": 51, "O 2p": 42, "Zn 3d": 4, "Yb 5d": 1, "the rest": 2}, "shares_within_0.3_eV_of_the_conduction_band_bottom_percent": {"Yb 4f": 89, "O 2p": 9, "Yb 5d": 1, "the rest": 1}, "shares_of_the_highest_filled_state_percent": {"O 2p": 50, "Yb 4f": 43, "Zn 3d": 4, "Yb 5d": 1, "the rest": 2}, "shares_of_the_lowest_empty_state_percent": {"Yb 4f": 94, "O 2p": 5, "Yb 5d": 1, "the rest": 1}}, "ground_state": {"method": "r²SCAN", "program": "our DFT code", "energy_above_hull_meV_per_atom": 0, "magnetic_order": "antiferromagnetic", "kind_of_order_is_decided_in_this_method": false}, "notes_on_the_results": {"notes": ["The highest energy at which Ba 5p holds most of the states is −10.89 eV, and the next band begins 5.15 eV above that.", "The remaining notes are on the crystal's structure and ground state.", "The magnetic order is undecided, since the lowest states are too close to rank with confidence."]}, "run_times": {"this_property": ["Our DFT code, r²SCAN single point with density of states, with its SCF unconverged, 2 runs (38 atoms, 6×6×6 k-mesh, 11×11×11 k-mesh for the density of states, spin-polarised): 19 min each on 16 vCPUs (AMD EPYC).", "Our DFT code, r²SCAN single point with density of states, 4 runs (38 atoms, 11×11×11 k-mesh for the density of states, spin-polarised): from 30 min (8×8×8 k-mesh) to 49 min (6×6×6 k-mesh) on 32 vCPUs, summing to 2.6 h.", "Together these used 93 vCPU-hours.", "Of these, the runs added for the analysis of the shells (methods run: r²SCAN) used 45 vCPU-hours.", "Of these, the runs added for the analysis of the band edges (methods run: r²SCAN) used 48 vCPU-hours.", "A calculation may also rest on runs that weren't added for it."]}}